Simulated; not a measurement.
{"formula": "NaInSe2", "space_group": "R-3m", "property": "band gap", "method": {"name": "HSE06, without phonons or spin–orbit coupling, but for the values that name the coupling", "program": "dft", "known_error": "In our tests on 150 semiconductors to which it gave 1 to 4 eV, HSE06 missed the measured gap by 0.3 eV on average, and was up to about 1 eV too narrow in ionic ones."}, "notes": ["HSE06's band edges were sought on its k-mesh, at points where the ground state's bands lie at or near their edges, and where its own levels pointed to a narrower gap. So a place that symmetry doesn't fix is usually taken from those bands, and is only rough.", "Coordinates of k are in the reciprocal axes of the conventional cell."], "structure": {"cell": {"a": 3.997, "c": 20.886}, "sites": [["Na", "3a", 0, 0, 0], ["In", "3b", 0, 0, 0.5], ["Se", "6c", 0, 0, 0.2405]], "relaxed_in": "r²SCAN", "starting_structure": "a measured one from the Crystallography Open Database"}, "values": {"band_gap_eV": 1.84, "gap_type": "indirect", "valence_top_at": "near k = (0, 0.13, 1.04)", "conduction_bottom_at": "zone-boundary point k = (0, 0.5, 1)", "least_direct_gap_eV": 2.11, "least_direct_gap_at": "zone-boundary point k = (0, 0.5, 1)", "band_gap_with_spin_orbit_eV": 1.8}, "ground_state": {"method": "r²SCAN", "program": "dft", "energy_above_hull_meV_per_atom": 0, "band_gap_eV": 1.49, "magnetic_order": "none"}, "notes_on_the_results": {"notes": ["The gap with spin–orbit coupling is HSE06's, less the 0.04 eV that the coupling takes from the gap in r²SCAN on this structure."]}, "run_times": {"this_property": ["HSE06 single point with band energies (4 atoms, 196 k-points, bands at 3 k-points): 15 s on 16 vCPUs (AMD EPYC).", "r²SCAN+SOC single point with band energies (4 atoms, 108 k-points, with a search for the band edges over many further k-points): 6 s on 16 vCPUs (AMD EPYC).", "Together these used 5.6 vCPU-minutes.", "Of these, the runs added for a study of the band edges with spin–orbit coupling (methods run: r²SCAN+SOC) used 96 vCPU-seconds.", "A calculation may also rest on runs that weren't added for it."]}}